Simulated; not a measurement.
{"formula": "Ba2SiTe2S2", "space_group": "P2_1/m", "property": "orbital make-up of the electronic states", "method": {"name": "r²SCAN+rVV10, with Löwdin's projections of the states", "program": "our DFT code", "known_error": "In our tests on 61 crystals, our DFT code and VASP agreed within 0.05 eV on a centre and 1 point on a share nine times in ten, but another choice of orbitals often changes a share by 10 to 60% of itself, and typically moves a centre by 0.1 eV, or by 0.3 for an early metal's d and 0.7 for a metal's p."}, "notes": ["Our DFT code projects the states on free atoms' orbitals, made orthogonal by Löwdin's method, and our own script averages over energy, so counts and shares are approximate.", "A shell's centre is the mean energy of the middle 80% of its filled states, over all its element's atoms, and its marks are the means around their 10% and 90% points. Its count includes its share of the bonds, so a formally empty shell has one too.", "Energies are from the valence-band top, and states are counted down to −17 eV. A shell may have gaps between its marks, so its centre is a mean and needn't be a level. Weight in a distant band can pull a mark far out, and the centre too.", "The shares of the highest filled and the lowest empty state are means over any states that are degenerate with them. Those within 0.3 eV can differ, since a flatter band nearby can outweigh that state.", "The rest of the states lies in shells that aren't named, such as most elements' outer s, or in no orbital, as between the atoms. Most metals' empty p shells aren't projected on, so their neighbours' counts and shares take in part of that weight.", "The empty d shell of Ba is projected on for the shares, and not for the counts.", "The d shell of Ba is wide enough to take in part of the neighbours' states, so its weight in the filled states can be too high.", "These states are calculated without spin–orbit coupling, which would split Ba 5p and Te 5p.", "The remaining notes are on the crystal's structure and ground state.", "The gap in r²SCAN+rVV10 is typically 20 to 30% too narrow, by our tests.", "With spin–orbit coupling a gap in r²SCAN+rVV10 is usually too narrow, so it needn't be nearer the real one than the gap without."], "values": {"filled_shells": {"Ba 5p": {"electrons_per_atom": 6.0, "centre_eV": -12.77, "lower_mark_eV": -13.3, "upper_mark_eV": -12.0}, "Si 3p": {"electrons_per_atom": 2.4, "centre_eV": null, "lower_mark_eV": null, "upper_mark_eV": -3.1}, "Te 5s": {"electrons_per_atom": 1.8, "centre_eV": -10.23, "lower_mark_eV": -11.2, "upper_mark_eV": -6.7}, "Te 5p": {"electrons_per_atom": 4.9, "centre_eV": -1.56, "lower_mark_eV": -4.2, "upper_mark_eV": -0.6}, "S 3p": {"electrons_per_atom": 5.0, "centre_eV": -2.61, "lower_mark_eV": -5.0, "upper_mark_eV": -1.2}}, "shares_within_0.3_eV_of_the_valence_band_top_percent": {"Te 5p": 85, "S 3p": 8, "Ba 5d": 4, "Si 3p": 1, "the rest": 2}, "shares_within_0.3_eV_of_the_conduction_band_bottom_percent": {"Ba 5d": 33, "Te 5p": 23, "Si 3p": 10, "S 3p": 4, "Te 5s": 2, "the rest": 28}, "shares_of_the_highest_filled_state_percent": {"Te 5p": 86, "S 3p": 9, "Ba 5d": 3, "the rest": 2}, "shares_of_the_lowest_empty_state_percent": {"Ba 5d": 42, "Te 5p": 22, "Si 3p": 9, "S 3p": 4, "Te 5s": 1, "the rest": 23}}, "structure": {"cell": {"a": 7.223, "b": 6.99, "c": 9.173, "beta": 108.55}, "sites": [["Ba", "2e", 0.2069, 0.25, 0.0474], ["Ba", "2e", 0.2251, 0.25, 0.5578], ["Si", "2e", 0.7971, 0.25, 0.2035], ["Te", "2e", 0.6079, 0.25, 0.3906], ["Te", "2e", 0.6268, 0.25, 0.9188], ["S", "4f", 0.0148, 0.5082, 0.7459]], "relaxed_in": "r²SCAN+rVV10", "starting_structure": "a calculated one from the Open Quantum Materials Database"}, "ground_state": {"method": "r²SCAN+rVV10", "program": "our DFT code", "energy_above_hull_meV_per_atom": 0, "magnetic_order": "none"}, "notes_on_the_results": {"notes": ["Part of Si 3p lies far down, among the s bands, which pull its lower mark down to −12.7 eV, and can pull its centre too, which comes out at −6.01 eV, so neither is given as a value.", "The highest energy at which Ba 5p holds most of the states is −12.25 eV, with no empty range between that and the next filled states."]}, "run_times": {"this_property": ["Our DFT code, r²SCAN+rVV10 single point with density of states, 2 runs (14 atoms, 48 k-points, 448-point k-mesh for the density of states): 38 s each on 16 vCPUs (AMD EPYC).", "Of these, the runs added for the analysis of the shells (methods run: r²SCAN+rVV10) used 10 vCPU-minutes.", "Of these, the runs added for the analysis of the band edges (methods run: r²SCAN+rVV10) used 10 vCPU-minutes.", "A calculation may also rest on runs that weren't added for it."]}}